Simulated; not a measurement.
{"film": "amorphous In₂O₃", "defect": "an added water molecule", "series": "Water molecules in amorphous In₂O₃, from site to site", "method": "Plane-wave PAW DFT in our DFT code, at the one k-point (¼, ¼, ¼) and at the film's own fixed lattice. r²SCAN found the structures, with the middle of a smooth cutoff at 330 eV in the searches and then at 540 eV. HSE06, DD-PBE0 and HISS are single points at those structures, at 510 eV. DD-PBE0 has 1/ε∞ = 0.243 of exact exchange, by the film's calculated ε∞, and HISS is a double range-separated hybrid. An even number of electrons was relaxed without spin, and then tested for a lower magnetic state in r²SCAN, but not in the hybrids. \"HSE06, relaxed\" is no single point, but has each structure converged again in HSE06. At each charge DFT relaxed starting structures about the site. Where a first round of those gave a form of the wanted sort, with an even number of electrons, a learned potential proposed more. The lowest form of that sort was taken, which needn't be the lowest in the cell. Where hops were searched, it then settled, step by step, into any lower minimum that it reaches with its charge kept, either over less than 0.2 eV or, if that minimum is no hop away, by a way no higher than its lowest hop. The film wasn't annealed about it. Only the neutral molecule was searched, whole or split into two hydroxyls. For those, each H in turn was also tried on every O within 6 Å of the chosen one, so they needn't be neighbours. The first starts lay within about 3.5 Å of the chosen O, and were followed wherever they relaxed to. No dispersion correction was added, which would lower a molecule's energy in the film. Its turning and rattling are treated as harmonic vibrations, which is crude in a wide void. A formation energy counts from the free molecule at rest. The edges are from a 2×2×2 mesh through Γ. Electrons that spread over more than a quarter of the atoms are the band's, and give no value. Atoms' charges and spins, lengths and harmonic wavenumbers are r²SCAN's, the last with all but the defect's own atoms held. A free energy adds the ideal gases, those atoms' modes and an O₂'s spin states, less the chosen O's three modes for each O of the film that those atoms include or replace, and no other change in the film's vibrations or edges. To see whether the glass itself had relaxed, each of r²SCAN's forms was undone and relaxed, which can miss a gain. A form one hop away wasn't, and may include one. It's the end of a hop that was recorded, and others may end lower. In, Ga and Zn count as bonded to O, F or N within 2.65, 2.35 and 2.5 Å, and to Cl within 0.35 more. Two anions are bonded within 2.1 Å, or 2.3 with Cl. A metal's count of O leaves out an added O₂. Its bond to O is broken or made if it passes that length by 0.15 Å on both sides. Coordinates are in Å from the middle of the defect's anions, or from the O that has most of a lone hole, as are a form's distances to the chosen site and to other forms. The film's change leaves out any atom that is added or taken out, with its bonds.", "film's_making": "The film is modelled by 7 cubic, periodic and stoichiometric cells of 180 atoms, with no surface and no hydrogen of their own. A learned potential cooled each from a melt, at 30 K/ps from 1,900 to 700 K, at no pressure. Most compositions were cooled more slowly, but those like this one then tend to crystallise. 5 more of this film's cells were dropped for beginning to crystallise. r²SCAN relaxed the cells to zero pressure, though a cube keeps a shear stress of about 1 GPa, and aged them: it put a vacancy (neutral, and +2) or a proton at each O, or a hydride beside each metal atom, relaxed, undid that and relaxed again, and kept any form that was over 0.04 eV lower with no O–O or metal–metal bond. A wider search can still find lower ones. A sputtered or ALD film isn't made so, and its structure may differ.", "known_errors": "At 30 sites of ten such defects in three compositions, r²SCAN's search was repeated with up to twice the starts and other random shakes. Of their 55 forms, 51 kept their energy within 0.05 eV. The other four differed by 0.3 to 0.5 eV (20 to 35% of r²SCAN's mean gap), two each way, so a search can miss a lower form. In cells four times as large, relaxed again in r²SCAN at the lower cutoff and with no new search, 55 formation energies moved by 0.13 eV, and 39 levels by 0.12 (root mean squares; both about 9% of that gap). Those of charged added O, of two holes and of two trapped electrons moved by up to 0.5. At the same structures, 16 r²SCAN levels differed in VASP by 0.04 eV, and 47 formation energies by 0.08 (root mean squares; 3 and 6% of that gap).", "lab_check": "No energy or level of this defect in an amorphous film was compared with a measurement, so those and their trends with composition are unchecked. In crystals, the enthalpies of making Zn(OH)₂, GaOOH and In(OH)₃ from their metals' oxides and water vapour were compared with measured ones, at 298 K and with r²SCAN's harmonic modes. HSE06's were 20% off (0.14 eV for each H₂O; a root mean square), within our bar of 0.2 eV, DD-PBE0's 19%, HISS's 18% and r²SCAN's 6%. HSE06's changes between metals were off by 97% of the measured changes (0.2 eV), which misses our bar of 50%, mostly as it binds GaOOH's water too weakly. The other hybrids' were about as far off, and r²SCAN's by 25%.", "cell": {"atoms": "In72 O108", "side_Å": 13.46, "film's_density_g/cm³": 6.77}, "site": "cell 1, site 159, an O that was chosen beside its cell's widest void", "cell's_gap_eV": {"r²SCAN": 1.18, "HSE06": 2.13, "DD-PBE0": 2.75, "HISS": 3.08, "HSE06, relaxed": 2.22}, "charges": [{"charge": "0", "starting_structures": "169", "it_is": "two hydroxyls", "its_anions": [{"atom": "O", "its_metals_(and_how_many_O_each_has)": "In at 2.14 Å (6 O), In at 2.21 Å (6 O), In at 2.64 Å (6 O)", "Bader_charge_e": -1.26}, {"atom": "O", "its_metals_(and_how_many_O_each_has)": "In at 2.25 Å (6 O), In at 2.29 Å (6 O), In at 2.30 Å (6 O)", "Bader_charge_e": -1.28}], "hydrogen": [{"nearest_O_Å": 0.968, "next_O_Å": 2.56, "between_those_O_Å": 2.85, "nearest_O's_metals": "In at 2.14 Å (6 O), In at 2.21 Å (6 O), In at 2.64 Å (6 O)", "other_H_Å": 2.505, "Bader_charge_e": 0.58}, {"nearest_O_Å": 0.982, "next_O_Å": 1.99, "between_those_O_Å": 2.89, "nearest_O's_metals": "In at 2.25 Å (6 O), In at 2.29 Å (6 O), In at 2.30 Å (6 O)", "other_H_Å": 2.505, "Bader_charge_e": 0.61}], "from_the_chosen_site_Å": 2.94, "film's_change": {"furthest_move": "In by 1.87 Å", "move_over_0.5_Å": "3 In and 2 O", "bonds_broken": "4 In–O", "bonds_made": "3 In–O"}, "its_own_atoms'_wavenumbers_cm⁻¹": [3706, 3437, 1045, 870, 794, 602, 461, 394, 334, 311, 272, 178], "formation_energy_eV": {"r²SCAN": -1.75, "HSE06": -1.35, "DD-PBE0": -1.37, "HISS": -1.5, "HSE06, relaxed": -1.35}, "to_add_for_a_free_energy_eV": {"against": "0.01 bar of H₂O", "100 °C": 0.83}, "lowest_form_of_the_other_sort": {"it_is": "a whole molecule", "its_anions": [{"atom": "O", "its_metals_(and_how_many_O_each_has)": "In at 2.36 Å (5 O)", "Bader_charge_e": -1.32}], "hydrogen": [{"nearest_O_Å": 1.079, "next_O_Å": 1.37, "between_those_O_Å": 2.45, "nearest_O's_metals": "In at 2.36 Å (5 O)", "other_H_Å": 1.691, "Bader_charge_e": 0.63}, {"nearest_O_Å": 0.995, "next_O_Å": 1.71, "between_those_O_Å": 2.67, "nearest_O's_metals": "In at 2.36 Å (5 O)", "other_H_Å": 1.691, "Bader_charge_e": 0.62}], "from_the_chosen_site_Å": 2.75, "film's_change": {"furthest_move": "O by 0.90 Å", "move_over_0.5_Å": "1 O and 1 In", "bonds_broken": "1 In–O", "bonds_made": "1 In–O"}, "its_own_atoms'_wavenumbers_cm⁻¹": [3122, 1730, 1536, 1279, 937, 877, 382, 209, 201], "formation_energy_eV": {"r²SCAN": -0.75, "HSE06": -0.5, "DD-PBE0": -0.51, "HISS": -0.72, "HSE06, relaxed": -0.5}, "to_add_for_a_free_energy_eV": {"against": "0.01 bar of H₂O", "100 °C": 0.78}}}], "notes": ["At charge 0, the film doesn't go back once the defect is undone, but in r²SCAN stays 0.20 eV over where it began."], "note_on_the_runs": "A run of rough relaxations has up to four, with the time of all and the steps of the longest.", "run_times": ["rough r²SCAN relaxations of a search, in our DFT code, 47 runs (180 to 183 atoms): 154 to 1,747 s each on 4 vCPUs (AMD EPYC, Intel Xeon).", "relaxations with a learned potential, and not DFT (183 atoms): 7 s on one shared H100.", "r²SCAN relaxation and single point, in our DFT code, 4 runs (180 to 183 atoms): 274 to 871 s each on 8 vCPUs (Intel Xeon).", "single points in HSE06, DD-PBE0, HISS, with the search for lower states, in our DFT code, 2 runs (183 atoms): 51 to 69 s each on one H100.", "HSE06 relaxation and single point, in our DFT code, 2 runs (183 atoms): 30 to 34 s each on one H100.", "r²SCAN force constants by finite differences, in our DFT code, 2 runs (183 atoms): 1,113 to 1,954 s each on 8 vCPUs (Intel Xeon).", "the molecule H₂O in each method, with its modes, in our DFT code (3 atoms): 138 s on 8 vCPUs (AMD EPYC).", "r²SCAN force constants by finite differences, in our DFT code (180 atoms): 11 s on one H200.", "rough r²SCAN relaxations of a search, in our DFT code (180 atoms): 10 s on one H200.", "r²SCAN relaxation and single point, in our DFT code (180 atoms): 13 s on one H200.", "single points in HSE06, DD-PBE0, HISS, with the search for lower states, in our DFT code (180 atoms): 41 s on one H200.", "HSE06 relaxation and single point, in our DFT code (180 atoms): 22 s on one H200.", "single points in r²SCAN, HSE06, DD-PBE0, HISS, with the search for lower states, in our DFT code (180 atoms): 135 s on one H200.", "single points in HSE06, with the search for lower states, in our DFT code (180 atoms): 39 s on one H200."]}